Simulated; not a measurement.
{"formula": "LiLaBi2", "space_group": "P4/nmm", "property": "plasma frequency and Fermi velocity", "method": {"name": "r²SCAN+rVV10", "program": "The DFT code and BoltzTraP2 26.3.1", "known_error": "In our tests on 28 metals, its plasma frequencies missed the measured ones by 13% in the median and were mostly too high, most of all in the magnets Fe and FeSn, at 1.7 and 2.6 times the measured."}, "notes": ["The sums over the Fermi surface are at 300 K, without spin–orbit coupling. The plasma frequency is Drude's, unscreened. All electrons are taken to have one mean free path λ, which isn't calculated. Correlations that make electrons heavier are left out."], "caution": "Some of these results are doubtful; see the notes after them.", "structure": {"origin_choice": 2, "cell": {"a": 4.498, "c": 11.16}, "sites": [["Li", "2a", 0.75, 0.25, 0], ["La", "2c", 0.25, 0.25, 0.2583], ["Bi", "2b", 0.75, 0.25, 0.5], ["Bi", "2c", 0.25, 0.25, 0.8412]], "relaxed_in": "r²SCAN+rVV10", "starting_structure": "a calculated one from the Materials Project"}, "values": {"plasma_frequency_eV": 4.02, "rms_fermi_velocity_1e5_m_per_s": 6.93, "resistivity_times_mean_free_path_1e-16_ohm_m2": 29.3, "lowest_plasma_frequency_eV": 1.08, "highest_plasma_frequency_eV": 4.87, "resistivity_times_mean_free_path_along_best_axis_1e-16_ohm_m2": 20.8, "resistivity_times_mean_free_path_along_worst_axis_1e-16_ohm_m2": 157}, "ground_state": {"method": "r²SCAN+rVV10", "program": "dft", "energy_above_hull_meV_per_atom": 0, "magnetic_order": "none"}, "notes_on_the_results": {"notes": ["The plasma frequency is 4.87 eV in the ab plane and 1.08 along c, with a root mean square of 4.02. On their own k-mesh, these sums have 0.36 states per eV and atom at the Fermi level.", "The resistivity times λ is 20.8 × 10⁻¹⁶ Ω m² in the ab plane and 157 along c, with a harmonic mean of 29.3.", "A check of the slopes at some points suggests that the interpolation makes the plasma frequency about 5% too low."]}, "run_times": {"this_property": ["r²SCAN+rVV10 single point with band energies (8 atoms, 196 k-points, bands at 50 k-points): 15 s on 4 vCPUs (AMD EPYC).", "r²SCAN+rVV10 single point with band energies, 16 runs (8 atoms, 196 k-points): from 9 s (bands at 105 k-points) to 61 s (bands at 2,790 k-points) on 16 vCPUs (AMD EPYC), summing to 7.8 min.", "BoltzTraP2, band interpolation and Boltzmann transport, 5 runs (8 atoms, 5 bands): from 6 s (50 irreducible k-points) to 21 s (1,518 irreducible k-points) on 4 vCPUs (AMD EPYC), summing to 48 s.", "BoltzTraP2, band interpolation and Boltzmann transport, 2 runs (8 atoms, 5 bands): 2.5 min (4,125 irreducible k-points) and 14 min (11,160 irreducible k-points) on 32 vCPUs (AMD EPYC).", "Together these used 11 vCPU-hours."]}}